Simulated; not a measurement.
{"title": "A matched pair for the selective deposition of Mo: MoCl₅, with OctSH as the inhibitor, on TiN(100) and on Al₂O₃", "precursor": "MoCl₅ [molybdenum pentachloride]", "inhibitor": "OctSH [1-octanethiol]", "co-reactant": "H₂ [hydrogen]", "series": ["Selective deposition: MoCl₅ [molybdenum pentachloride], after each inhibitor, on two surfaces. The first is bare TiN(100), and the second is amorphous Al₂O₃ with 7.2 OH per nm²"], "method": "Plane-wave PAW DFT, on periodic slabs. Learned potentials quenched any glass and proposed the poses and paths, and r²SCAN+rVV10 refined the lowest, so it gives the structures, bond lengths and charges. The other functionals' energies are single points on those structures, with hybrids only where the slab has a gap. A lower pose or path may exist, and only a few sorts of first reaction were searched. On a layer those were up to three sorts at what is left of the surface, and one attack on the inhibitor.", "known_errors": "Such calculations failed our test of whether they predict a measured selectivity. A kinetic rule, which we fixed beforehand, turned their energies into a call of growth on one surface, on the other, or with no selectivity. It was right for 22 of 50 published cases (44%), where always saying “no selectivity” is right for 25. Of the 25 selective cases it got 6 and had 3 backwards, and it called 9 of the other 25 selective. Where all the functionals agreed it was right for 19 of 38. On 24 further cases it got 11, as does that same guess. This tests the slabs, the energies and that rule together, and says nothing of any one energy's accuracy. The simpler comparisons of rates that are given here weren't tested themselves, and neither they nor the methods' agreement should be read as a forecast of whether or where a film grows. Each surface is one small, ideal patch, which is taken to stay as it is. A rate is that of the most reactive site that was found, however scarce, so a face with few such sites can seem as reactive as one with many. Steps, grain boundaries, dirt, later reactions, the precursor's decomposition in the gas and the growth of nuclei are left out, so a ratio of first steps' rates isn't a film's selectivity. This method's transition states missed our check against measurements: r²SCAN+rVV10 put 18 of 19, mostly of small molecules on silicon and metals, lower against the gas than experiments do, and was off by 0.38 eV on average (76% of their mean size, or 3.7 decades in a rate at 250 °C), and rev-vdW-DF2 by 0.30 eV (59%). A second check judged r²SCAN+rVV10's mean errors by pass marks that we fixed beforehand. Its measurements are mostly of small molecules, and its desorptions mostly of weakly bound ones, near 200 K. The 55 free-energy barriers to desorption from metals were 22% off, mostly too high, which passes, but is no better than guessing one value for all (rev-vdW-DF2 was 30% off, mostly too low, and misses). Without Au and Ag r²SCAN+rVV10's error is 32%, which would miss. The 31 on bare oxides and graphite were 18% off, which passes (rev-vdW-DF2 was 29% off, and misses). The 20 prefactors of desorption were 1.5 decades off, mostly too high, which only just passes, but is no better than guessing one value for all. The 16 free-energy barriers to a first reaction on metals were 26% off, mostly too low, which misses (rev-vdW-DF2 was 26% off, mostly too low, and misses). The 14 free-energy barriers to a layer's decomposition on metals were 51% off, mostly too high, which misses, and is no better than guessing one value for all (rev-vdW-DF2 was 50% off, and misses). The worst was four times too high, in a perfect layer that left its fragments no free site, and 3 more layers gave no value. The 10 chances that a precursor reacts at a collision were 4.2 decades off, too high in 8, which misses, and is no better than guessing one value for all (rev-vdW-DF2 was 4.0 decades off, too high in 8, and misses). About half of those references are our estimates from the dose that saturates a face, whereas the calculation is for its best site. The 12 chances that H₂ or CH₄ reacts at a collision with a metal were 1.6 decades off, too high in 12, which passes (rev-vdW-DF2 was 1.0 decades off, too high in 10, and passes). The 43 full layers' densities were 27% off, which misses. On metals the outcome was right for 42 of 43 molecules that react on heating, and 18 of 27 that leave whole, which misses. Another 5 of its slowest cases hadn't ended. No rate was checked for a precursor of Mo, Ru or Hf, on a native oxide, or for any precursor on a layer. The Al₂O₃ slab isn't in its lowest form. The values here count from the slab as it was prepared, unless they say otherwise.", "definitions": "Energies are electronic ones, in eV, with no zero-point term. A binding energy, a top and a reaction energy count from the surface and the molecule apart, and are negative where they lie lower. A reaction's top is its highest saddle, or what stands in for one, and its products may lie higher still. Its barrier is that top above the whole molecule's bound state, as it's given. No barrier was searched between that state and the gas or a path's start, so the desorption barrier is taken as the binding's size. A reaction's values are those of the site where its path was followed, and its product may lie lower at another. A table of the fastest reaction's rates takes each method's own fastest at each temperature. But on a layer each reaction's way in from the gas was followed too, and gives the top where it's the harder step. A layer's loss counts from the intact layer, with any co-reactant apart. It's that of one of the better-held molecules, so a weaker one may go sooner, and the last ones later. A method that has no value for it is given r²SCAN+rVV10's in the fates. Those and the uptakes are a freshly dosed layer's, before any co-reactant. A star marks what is bound to the surface, and ·H a molecule or ligand that has taken up a hydrogen.", "rates": {"about": "Rates are by transition-state theory, from each named method's energies on r²SCAN+rVV10's structures, with a value for each temperature. The spread is the range of the methods' logarithms. rev-vdW-DF2 and optB88-vdW are close kin, so their agreement shows little. Gases are ideal, with their translation, rigid rotation, symmetry number and spin. Calculated vibrations are r²SCAN+rVV10's harmonic ones, of the whole molecule and of the surface's light atoms that it engages. A small imaginary one counts as real, and any under 50 cm⁻¹ is raised to that. Vibrations from the clean face are r²SCAN+rVV10's harmonic ones for the same sort of state without the inhibitor, so they leave out any entropy that crowding takes. Estimated vibrations come from a rule of ours, which turns a gas's rigid motions into soft vibrations and is fitted to calculated ones, so their prefactors are only typical ones. On 919 calculated states, most of them outside that fit, it misses the free energy's thermal part by 12% on average (about 13-fold in a rate at 280 °C), and by far more with bulky ligands, so it's shifted to match a like calculated state where there is one. Every site is taken to cover 0.2 nm², to match the calculated one, to ignore its neighbours and to trap each molecule that strikes it while it's empty. Desorption follows from that by detailed balance. “At once” marks a constant over kT/h, about 10¹³ s⁻¹, where this theory fails and no spread is given. A reaction's rate is how fast an unreacted site is converted for good, if that were its only reaction. A product can fall back until its by-product leaves, or until a further step uses it up, which is assumed to take a second. Only the time that a site spends unreacted is counted, so a rate can exceed that step's. A layer's group that leaves as a molecule counts as lost only once it's in the gas. An H atom that splits off an arriving molecule on a metal is assumed not to return. The rate includes the wait for a molecule, so it can't exceed the collisions, and methods that all reach that limit may still differ on the barrier. Tunnelling, other conformers and a weakly bound molecule's free gliding are left out, so the spread isn't the whole error. These are single steps on an ideal face, and not rates of growth.", "celsius": [250, 400, 550], "pressures_Pa": {"precursor": 10, "inhibitor": 100, "co-reactant": 100}}, "surfaces": {"TiN(100)": {"is": "bare TiN(100)", "work_function_eV": {"r²SCAN+rVV10": 2.79}}, "Al₂O₃": {"is": "amorphous Al₂O₃ with 7.2 OH per nm²", "note": "This is one patch of 1.1 nm² of one glass, whose sites differ from each other and from other patches'.", "its_form_here": "These are the values of another form of the surface, 0.15 eV below the prepared one in r²SCAN+rVV10, to which it relaxed once a molecule was taken off.", "slab's_band_edges_from_the_vacuum_eV": {"r²SCAN+rVV10": {"highest_filled": -6.02, "lowest_empty": -1.62}, "HSE06-D3(BJ)": {"highest_filled": -6.81, "lowest_empty": -1.44}}}}, "precursor_on_the_clean_surfaces": {"TiN(100)": {"cell": "1.16 nm², 104 atoms before the gas, 3×3 k-points and 510 eV", "whole_molecule": {"held_by": "4 bonds between its Cl and the face's Ti and 1 bond between its Mo and the face's N", "shortest_distances_Å": {"its Cl to the face's Ti": 2.42, "its Mo to the face's N": 2.23}, "its_most_stretched_bond": "Mo–Cl, by 10%", "bader_charge_of_the_bound_molecule_e": -1.43, "binding_energy_eV": {"r²SCAN+rVV10": -6.57, "rev-vdW-DF2": -5.69, "optB88-vdW": -5.89, "spread": "0.88 eV (13%)"}, "vibrations": "calculated", "desorption": {"log10_prefactor_per_second_at_400_C": 18.9, "log10_rate_constant_per_second": {"r²SCAN+rVV10": [-43.1, -29.3, -20.5], "rev-vdW-DF2": [-34.6, -22.7, -15.1], "optB88-vdW": [-36.6, -24.2, -16.4], "spread": [8.5, 6.6, 5.4]}}}, "fastest_reaction_by_r²SCAN+rVV10_at_400_C": {"equation": "MoCl₅ → MoCl₄* + Cl*", "doubts": ["Some of these results are doubtful; see the notes after them."], "sort": "scission of its Mo–Cl bond", "lengths_at_its_top_Å": {"Mo–Cl, parting": 3.46}, "bader_charge_of_the_gas's_atoms_at_its_end_e": -1.78, "reaction_energy_eV": {"r²SCAN+rVV10": -6.79, "rev-vdW-DF2": -5.97, "optB88-vdW": -6.19, "spread": "0.82 eV (12%)"}, "vibrations": "calculated", "log10_prefactor_per_second_at_400_C": 12.8, "notes_on_the_results": {"doubts": ["By r²SCAN+rVV10 at 400 °C its product mostly falls back, so its rate rests on the assumed further step, and would be higher if that is quicker."]}}}}, "inhibitor_on_the_clean_surfaces": {"TiN(100)": {"whole_molecule": {"held_by": "1 bond between its S and the face's Ti", "shortest_distances_Å": {"its S to the face's Ti": 2.69}, "bader_charge_of_the_bound_molecule_e": -0.07, "binding_energy_eV": {"r²SCAN+rVV10": -1.51, "rev-vdW-DF2": -1.31, "optB88-vdW": -1.56, "spread": "0.25 eV (17%)"}, "vibrations": "calculated", "desorption": {"log10_prefactor_per_second_at_400_C": 19.2, "log10_rate_constant_per_second": {"r²SCAN+rVV10": [5.5, 8.6, 10.5], "rev-vdW-DF2": [7.5, 10.1, 11.8], "optB88-vdW": [5.1, 8.2, 10.2], "spread": [2.4, 1.9, 1.6]}}}, "fastest_reaction_by_r²SCAN+rVV10_at_400_C": {"equation": "OctSH → C₈H₁₇S* + H*, by S–H scission, with the H going to the face's N", "doubts": ["Some of these results are doubtful; see the notes after them."], "sort": "scission of its S–H bond at the face's N", "lengths_at_its_top_Å": {"S–H, parting": 1.57, "H–N, forming": 1.45}, "bader_charge_of_the_gas's_atoms_at_its_end_e": -0.32, "reaction_energy_eV": {"r²SCAN+rVV10": -1.6, "rev-vdW-DF2": -1.28, "optB88-vdW": -1.53, "spread": "0.32 eV (20%)"}, "vibrations": "calculated", "log10_prefactor_per_second_at_400_C": 12.8, "notes_on_the_results": {"doubts": ["By r²SCAN+rVV10 at 400 °C its H could return within a second, so its rate holds only if that H is carried off."]}}, "other_reactions": [{"equation": "OctSH → C₈H₁₇S* + H*, by S–H scission, on the face's metal atoms", "doubts": ["Some of these results are doubtful; see the notes after them."], "r²SCAN+rVV10": {"reaction_energy_eV": -1.97}, "notes_on_the_results": {"doubts": ["On its path the molecule comes near its periodic image, so the values include that contact.", "Its reaction energy is that of a lower form of the product, to which no way was calculated."]}}]}, "Al₂O₃": {"cell": "2.22 nm², 222 atoms before the gas, 1×1 k-points and 540 eV", "whole_molecule": {"held_by": "1 bond between its S and the face's Al", "shortest_distances_Å": {"its S to the face's Al": 2.56}, "bader_charge_of_the_bound_molecule_e": 0.03, "binding_energy_eV": {"r²SCAN+rVV10": -1.32, "rev-vdW-DF2": -1.17, "optB88-vdW": -1.5, "HSE06-D3(BJ)": -1.41, "ωB97M-V": -1.38, "spread": "0.33 eV (25%)"}, "vibrations": "calculated", "desorption": {"log10_prefactor_per_second_at_400_C": 19.2, "log10_rate_constant_per_second": {"r²SCAN+rVV10": [7.9, 10.5, 12.0], "rev-vdW-DF2": [9.4, 11.6, 12.9], "optB88-vdW": [6.2, 9.1, 11.0], "HSE06-D3(BJ)": [7.0, 9.7, 11.4], "ωB97M-V": [7.3, 10.0, 11.6], "spread": [3.2, 2.5, 1.9]}}}, "fastest_reaction_by_r²SCAN+rVV10_at_400_C": {"equation": "OH* + OctSH → C₈H₁₇S* + H₂O", "sort": "condensation of its S–H with the face's O–H group", "lengths_at_its_top_Å": {"S–H, parting": 1.7, "H–O, forming": 1.16, "Al–S, forming": 2.77}, "reaction_energy_with_the_by_product_in_the_gas_eV": {"r²SCAN+rVV10": -0.03, "rev-vdW-DF2": 0.03, "optB88-vdW": -0.16, "HSE06-D3(BJ)": -0.26, "ωB97M-V": -0.12, "spread": "0.29 eV"}, "the_same_with_the_product_settled_to_a_lower_form_which_the_rates_do_not_use_eV": {"r²SCAN+rVV10": -0.17, "rev-vdW-DF2": -0.12, "optB88-vdW": -0.32, "HSE06-D3(BJ)": -0.4, "ωB97M-V": -0.26, "spread": "0.28 eV (165%)"}, "desorption_barrier_of_the_by_product_eV": {"r²SCAN+rVV10": 0.45, "rev-vdW-DF2": 0.35, "optB88-vdW": 0.41, "HSE06-D3(BJ)": 0.32, "ωB97M-V": 0.41, "spread": "0.13 eV (29%)"}, "vibrations": "calculated", "log10_prefactor_per_second_at_400_C": 12.1, "notes_on_the_results": {"doubts": ["A path with a saddle 0.16 eV lower was passed over, for its poorer product or its other stages."]}}, "other_reactions": [{"equation": "OctSH → C₈H₁₇S* + H*, by S–H scission", "r²SCAN+rVV10": {"reaction_energy_eV": -0.71}, "notes_on_the_results": {"doubts": ["At 400 °C its product mostly falls back."]}}]}}, "inhibitor_layers": {"TiN(100)": {"form": "a layer of C₈H₁₇S from OctSH, held by S–Ti bonds (OctSH → C₈H₁₇S* + ½ H₂)", "doubts": ["Some of these results are doubtful; see the notes after them."], "molecules_in_the_cell": 10, "molecules_per_nm2": 5.6, "height_Å": 12.3, "bonds_to_the_face": {"S–Ti": {"for_each_molecule": 2.0, "mean_Å": 2.61}}, "share_of_the_face_hidden_from_above": 1.0, "widest_opening_from_above_Å": 0.0, "widest_opening_with_one_missing_Å": 0.5, "energy_of_adding_the_first_eV": {"r²SCAN+rVV10": -1.99, "rev-vdW-DF2": -1.69, "optB88-vdW": -1.97, "spread": "0.30 eV (15%)"}, "loss_by_heat": {"equation": "2 C₈H₁₇S* → C₁₆H₃₄S* + S*", "doubts": ["Some of these results are doubtful; see the notes after them."], "reaction_energy_eV": {"r²SCAN+rVV10": 0.89, "rev-vdW-DF2": 0.84, "optB88-vdW": 0.77, "spread": "0.12 eV (13%)"}, "vibrations": "calculated and estimated", "log10_rate_of_crossing_its_top_per_molecule_per_second": {"r²SCAN+rVV10": [-5.4, 1.5], "rev-vdW-DF2": [-4.0, -0.1, 2.4], "optB88-vdW": [-3.2, 0.6, 3.0]}, "notes_on_the_results": {"doubts": ["By r²SCAN+rVV10 at 400 °C its product mostly falls back, so its rate of crossing is an upper limit on its decomposing by this path.", "A stretch of its way has no located saddle, and a higher one may lie there.", "Bonds other than its own changed too, and the energies include that.", "In 2 C₈H₁₇S* → C₁₆H₃₄S* + S* nothing was followed to the gas. Its products lie where the path ended, which may be far above their lowest places. So the molecule may decompose nearly as fast as it crosses that top."]}}, "loss_by_H₂": {"equation": "C₈H₁₇S* + H₂ → OctSH + H*", "doubts": ["Some of these results are doubtful; see the notes after them."], "note": "In r²SCAN+rVV10 its top is crossed far faster than this, and the rate is set by the escape of what leaves.", "reaction_energy_with_the_by_product_adsorbed_eV": {"r²SCAN+rVV10": 0.95, "rev-vdW-DF2": 1.01, "optB88-vdW": 0.99, "spread": "0.06 eV (6%)"}, "reaction_energy_with_the_by_product_in_the_gas_eV": {"r²SCAN+rVV10": 2.53, "rev-vdW-DF2": 2.3, "optB88-vdW": 2.72, "spread": "0.42 eV (17%)"}, "the_same_with_the_product_settled_to_a_lower_form_which_the_rates_do_not_use_eV": {"r²SCAN+rVV10": 2.25, "rev-vdW-DF2": 2.03, "optB88-vdW": 2.44, "spread": "0.41 eV (18%)"}, "vibrations": "calculated", "notes_on_the_results": {"doubts": ["A stretch of its way has no located saddle, and a higher one may lie there.", "This is of H₂'s binding. No bound state of the whole molecule was found."]}}, "notes_on_the_results": {"doubts": ["One more molecule wasn't tried, as the search stops at 20 molecules or 440 atoms, so the layer may not be full."]}}, "Al₂O₃": {"form": "a layer of C₈H₁₇S from OctSH, held by S–Al bonds, in place of some of the face's OH (OctSH + OH* → C₈H₁₇S* + H₂O)", "molecules_in_the_cell": 5, "molecules_per_nm2": 4.5, "height_Å": 9.2, "bonds_to_the_face": {"S–Al": {"for_each_molecule": 1.6, "mean_Å": 2.36}}, "share_of_the_face_hidden_from_above": 1.0, "widest_opening_from_above_Å": 0.0, "widest_opening_with_one_missing_Å": 0.0, "face's_protons_left_in_the_cell": {"O–H": 3}, "energy_of_adding_the_first_eV": {"r²SCAN+rVV10": -0.32, "rev-vdW-DF2": -0.27, "optB88-vdW": -0.52, "HSE06-D3(BJ)": -0.57, "ωB97M-V": -0.42, "spread": "0.30 eV (94%)"}, "loss_by_heat": {"equation": "C₈H₁₇S* + H* → OctSH", "doubts": ["Some of these results are doubtful; see the notes after them."], "reaction_energy_with_the_by_product_in_the_gas_eV": {"rev-vdW-DF2": 1.83, "optB88-vdW": 2.25, "HSE06-D3(BJ)": 1.64, "ωB97M-V": 2.0}, "vibrations": "calculated", "log10_rate_per_molecule_per_second": {"rev-vdW-DF2": [2.6, 6.6], "optB88-vdW": [0.5, 4.8, 6.8], "HSE06-D3(BJ)": [2.1, 4.7, 6.3], "ωB97M-V": [2.6, 6.8]}, "notes_on_the_results": {"doubts": ["Its saddle is very loose, or another motion's.", "The layer is crowded, in that its weakest molecule gains 0.6 eV less than a lone one in r²SCAN+rVV10. Any one molecule's loss can relieve that, so a fast loss may only thin the layer."]}}, "loss_by_H₂": {"equation": "C₈H₁₇S* + H₂ → OctSH + H*", "doubts": ["Some of these results are doubtful; see the notes after them."], "reaction_energy_with_the_by_product_in_the_gas_eV": {"rev-vdW-DF2": 1.66, "optB88-vdW": 2.07, "HSE06-D3(BJ)": 1.68, "ωB97M-V": 1.88}, "vibrations": "calculated", "notes_on_the_results": {"doubts": ["The layer is crowded, in that its weakest molecule gains 0.6 eV less than a lone one in r²SCAN+rVV10. Any one molecule's loss can relieve that, so a fast loss may only thin the layer."]}}, "notes_on_the_results": {"doubts": ["At 200 °C, with the inhibitor at 100 Pa and what it gives off at 0.1 Pa, this layer's free energy is about 0.4 eV a cell above that of a layer of 1 molecule, by r²SCAN+rVV10 and a lone molecule's thermal terms. So it would fill only with more of the inhibitor, or less of that gas."]}}}, "precursor_on_a_full_layer": {"TiN(100)": {"note": "These take the layer as given, though r²SCAN+rVV10 doesn't show it to stay at 550 °C.", "whole_molecule": {"held_by": "no bond or hydrogen bond, going by distances", "shortest_distances_Å": {"its Cl to an inhibitor's H": 2.83}, "height_of_its_Mo_above_the_undisturbed_layer's_highest_heavy_atom_Å": 2.9, "bader_charge_of_the_bound_molecule_e": -0.38, "binding_energy_eV": {"r²SCAN+rVV10": -0.81, "rev-vdW-DF2": -0.67, "optB88-vdW": -0.88, "spread": "0.21 eV (26%)"}, "vibrations": "estimated", "desorption": {"log10_prefactor_per_second_at_400_C": 16.8, "log10_rate_constant_per_second": {"r²SCAN+rVV10": [10.4, 11.8, 12.7], "rev-vdW-DF2": [11.8, 12.9, "at once"], "optB88-vdW": [9.7, 11.3, 12.3], "spread": [2.1, 1.6, null]}}}}, "Al₂O₃": {"note": "These take the layer as given, though r²SCAN+rVV10 doesn't show it to stay at 250 or 400 or 550 °C.", "doubts": ["Some of these results are doubtful; see the notes after them."], "whole_molecule": {"held_by": "no bond or hydrogen bond, going by distances", "shortest_distances_Å": {"its Cl to an inhibitor's H": 2.74}, "height_of_its_Mo_above_the_undisturbed_layer's_highest_heavy_atom_Å": -0.2, "bader_charge_of_the_bound_molecule_e": -0.17, "binding_energy_eV": {"r²SCAN+rVV10": -0.52, "rev-vdW-DF2": -0.45, "optB88-vdW": -0.68, "HSE06-D3(BJ)": -0.54, "spread": "0.23 eV (44%)"}, "vibrations": "estimated", "desorption": {"log10_rate_constant_per_second": {"r²SCAN+rVV10": [12.9, "at once", "at once"], "rev-vdW-DF2": ["at once", "at once", "at once"], "optB88-vdW": [11.3, 12.5, "at once"], "HSE06-D3(BJ)": [12.7, "at once", "at once"]}}}, "notes_on_the_results": {"doubts": ["D3's coefficients for Mo switch near these structures, by a step of about 0.14 eV for each such atom, so HSE06-D3(BJ)'s values are less sure."]}}}, "precursor_on_a_layer_with_one_molecule_missing": {"TiN(100)": {"note": "These take the layer as given, though r²SCAN+rVV10 doesn't show it to stay at 550 °C.", "doubts": ["Some of these results are doubtful; see the notes after them."], "whole_molecule": {"held_by": "the charge that it has traded with the surface, with no bond or hydrogen bond, going by distances", "shortest_distances_Å": {"its Cl to an inhibitor's H": 2.75}, "height_of_its_Mo_above_the_undisturbed_layer's_highest_heavy_atom_Å": 1.3, "bader_charge_of_the_bound_molecule_e": -0.41, "binding_energy_eV": {"r²SCAN+rVV10": -0.99, "rev-vdW-DF2": -0.92, "optB88-vdW": -1.14, "spread": "0.22 eV (22%)"}, "vibrations": "estimated", "desorption": {"log10_prefactor_per_second_at_400_C": 16.8, "log10_rate_constant_per_second": {"r²SCAN+rVV10": [8.6, 10.5, 11.6], "rev-vdW-DF2": [9.3, 11.0, 12.1], "optB88-vdW": [7.2, 9.4, 10.7], "spread": [2.1, 1.6, 1.4]}}}, "notes_on_the_results": {"doubts": ["The bound precursor is partly or wholly an ion, with no bond to the face or the layer. Such ions repel, so this binding holds only for about one to a cell, and doesn't show that they would fill the sites. No hybrid checked that transfer of charge, which semilocal functionals tend to overstate.", "The search met a form of the layer that lies 0.18 eV below the one that it was given, and its energies count from that."]}}, "Al₂O₃": {"note": "These take the layer as given, though r²SCAN+rVV10 doesn't show it to stay at 250 or 400 or 550 °C.", "doubts": ["Some of these results are doubtful; see the notes after them."], "whole_molecule": {"held_by": "bonding of its Mo to an inhibitor's S", "shortest_distances_Å": {"its Mo to an inhibitor's S": 2.41}, "height_of_its_Mo_above_the_undisturbed_layer's_highest_heavy_atom_Å": -5.8, "bader_charge_of_the_bound_molecule_e": -0.5, "binding_energy_eV": {"r²SCAN+rVV10": -1.39, "rev-vdW-DF2": -1.12, "optB88-vdW": -1.32, "HSE06-D3(BJ)": -1.63, "spread": "0.51 eV (37%)"}, "vibrations": "estimated", "desorption": {"log10_prefactor_per_second_at_400_C": 17.4, "log10_rate_constant_per_second": {"r²SCAN+rVV10": [5.3, 8.1, 9.7], "rev-vdW-DF2": [8.0, 10.1, 11.4], "optB88-vdW": [6.0, 8.6, 10.2], "HSE06-D3(BJ)": [3.1, 6.3, 8.3], "spread": [4.9, 3.8, 3.1]}}}, "other_reactions": [{"equation": "O–H* + MoCl₅ → O–MoCl₄* + HCl", "doubts": ["Some of these results are doubtful; see the notes after them."], "notes_on_the_results": {"doubts": ["It rises to its products, with no saddle.", "In the learned potential its products didn't keep the equation's bonds while they lay together on the surface, so only their energy apart is given.", "Other bonds changed too, or an inhibitor was pushed up, and the energies include that."]}}], "notes_on_the_results": {"doubts": ["Other bonds changed too, or an inhibitor was pushed up, and the energies include that."]}}}, "comparison": {"about": "These are calculated steps on ideal slabs, and no forecast of whether or where a film grows, even where the methods agree. A rule that we built on such steps called 22 of 50 published cases of selective deposition rightly (44%), where always saying “no selectivity” gets 25. What follows comes from the same states as the rates above. The precursor's uptake is how often an empty site gains it for at least a second. Where the bound molecule stays that long, every collision is assumed to count, less any that a calculated saddle before that state turns back. Otherwise it's the collisions times the chance of its likeliest reaction that leaves its central atom there. It has a range where a product can fall back or carry that atom off, or where the whole molecule, if it ignored its neighbours, would fill most sites but leaves within a second, as the further step that uses that state up takes a second or no time. Where r²SCAN+rVV10 has a by-product leave within that second, its calculated exit is the further step, and gives no range. By our own criterion the inhibitor stays where a lone molecule takes the layer's form within 100 s at 100 Pa, and then can't return to the gas within a second. A form that loses an H to a metal, or an acidic one to a bare metallic nitride's N or a metal's adsorbed O (whose hop to the metal is assumed), stays instead unless it's over 0.2 eV uphill in free energy, with that H adsorbed or gone as H₂ at 0.1 Pa, and always where we lack the H's energy. The layer is then taken to be complete, unless heat removes one of its molecules, or takes one over the top of a scission on a metal (other than a β hydrogen's), within a second, which may only thin it, and the precursor then has no rate. Nor has it where a form that wouldn't last crosses such a top, or loses one of two fragments other than H, sooner than it returns to the gas. Otherwise, where no form stays the surface is taken to be clean, though a few molecules may still break there, and where only another form does, whose layer wasn't calculated, the precursor has no rate. A layer is full by our own cut-off on what a further molecule gains, and a missing molecule's site is as it was before the inhibitor came. Further bonds, cross-links and reactions of a molecule's leftover ligands are left out, and only a few sorts of loss were searched. A form that has given off a by-product is assumed not to return, though on a hydroxylated oxide it might, by taking a neighbouring OH's proton.", "the_inhibitor's_fate": {"TiN(100)": {"r²SCAN+rVV10": ["stays", "stays", "thins or decomposes"], "rev-vdW-DF2": ["stays", "stays", "thins or decomposes"], "optB88-vdW": ["stays", "thins or decomposes", "thins or decomposes"]}, "Al₂O₃": {"rev-vdW-DF2": ["thins or decomposes", "thins or decomposes", "thins or decomposes"], "optB88-vdW": ["thins or decomposes", "thins or decomposes", "thins or decomposes"], "ωB97M-V": ["thins or decomposes", "thins or decomposes", "thins or decomposes"]}}, "log10_of_the_precursor's_uptake_on_TiN(100)_over_that_on_Al₂O₃": {"without the inhibitor": {"r²SCAN+rVV10": [0.0, 0.0, 0.0], "rev-vdW-DF2": [0.0, 0.0, 0.0], "optB88-vdW": [0.0, 0.0, 0.0], "spread": [0.0, 0.0, 0.0]}}, "at_400_C": {"without the inhibitor": "By r²SCAN+rVV10, on TiN(100) the precursor binds by 6.6 eV and stays, and is assumed to be taken up at every collision, which is an upper limit, as any barrier on its way in is left out. On Al₂O₃ the precursor is taken up by reacting (O–H* + MoCl₅ → O–MoCl₄* + HCl), at about 10^4 s⁻¹. On Al₂O₃ part of that reaction's way has no calculated top, so the rate may be too high. Its calculated uptake is within tenfold on the two by all 3 methods. It's over 1 s⁻¹ on both by all 3 methods."}}, "run_times": {"about": "Measured hours of all the calculations that this pair draws on, most of which other records share. A card is a GPU.", "programs": ["dft", "dft", "PET-MAD-S 1.6.0", "dft-python", "simple-dftd3 1.7"], "r²SCAN+rVV10": {"core_hours": 4428.74}, "rev-vdW-DF2": {"core_hours": 415.71}, "optB88-vdW": {"core_hours": 448.1}, "HSE06-D3(BJ)": {"core_hours": 191.97, "card_hours": 0.09}, "ωB97M-V": {"core_hours": 277.8, "card_hours": 0.04}, "searches, and other runs": {"core_hours": 1992.53, "card_hours": 0.41}}}